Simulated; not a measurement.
{"formula": "LaInSn2Cl8", "space_group": "P-1", "property": "orbital make-up of the electronic states", "method": {"name": "r²SCAN+rVV10, with Löwdin's projections of the states", "program": "our DFT code", "known_error": "In our tests on 61 crystals, our DFT code and VASP agreed within 0.05 eV on a centre and 1 point on a share nine times in ten, but another choice of orbitals often changes a share by 10 to 60% of itself, and typically moves a centre by 0.1 eV, or by 0.3 for an early metal's d and 0.7 for a metal's p."}, "notes": ["Our DFT code projects the states on free atoms' orbitals, made orthogonal by Löwdin's method, and our own script averages over energy, so counts and shares are approximate.", "A shell's centre is the mean energy of the middle 80% of its filled states, over all its element's atoms, and its marks are the means around their 10% and 90% points. Its count includes its share of the bonds, so a formally empty shell has one too.", "Energies are from the valence-band top, and states are counted down to −12 eV, or −17 for La 5d, In 5s, In 5p, Sn 5s, Sn 5p and Cl 3p. A shell may have gaps between its marks, so its centre is a mean and needn't be a level. Weight in a distant band can pull a mark far out, and the centre too.", "The shares of the highest filled and the lowest empty state are means over any states that are degenerate with them. Those within 0.3 eV can differ, since a flatter band nearby can outweigh that state.", "The rest of the states lies in shells that aren't named, such as most elements' outer s, or in no orbital, as between the atoms. Most metals' empty p shells aren't projected on, so their neighbours' counts and shares take in part of that weight.", "The d shell of La is wide enough to take in part of the neighbours' states, so its weight in the filled states can be too high.", "The f shell of La is empty in the free atom, so its count is mixed in from other states, and its weight in the filled states depends much on the projection.", "r²SCAN puts the empty f levels of La too low, so their share of the lowest empty states can be too high.", "These states are calculated without spin–orbit coupling, which would split In 5p and Sn 5p.", "The remaining notes are on the crystal's structure and ground state.", "The gap of a halide in r²SCAN+rVV10 is typically 25 to 35% too narrow, by our tests."], "values": {"filled_shells": {"La 5d": {"electrons_per_atom": 1.5, "centre_eV": null, "lower_mark_eV": null, "upper_mark_eV": -1.7}, "La 4f": {"electrons_per_atom": 0.2, "centre_eV": -2.3, "lower_mark_eV": -3.5, "upper_mark_eV": -0.8}, "In 5s": {"electrons_per_atom": 1.9, "centre_eV": -1.85, "lower_mark_eV": -4.5, "upper_mark_eV": -0.1}, "In 5p": {"electrons_per_atom": 0.7, "centre_eV": null, "lower_mark_eV": null, "upper_mark_eV": -2.1}, "Sn 5s": {"electrons_per_atom": 1.9, "centre_eV": -4.7, "lower_mark_eV": -8.0, "upper_mark_eV": -0.7}, "Sn 5p": {"electrons_per_atom": 1.4, "centre_eV": null, "lower_mark_eV": null, "upper_mark_eV": -1.2}, "Cl 3p": {"electrons_per_atom": 5.4, "centre_eV": -2.72, "lower_mark_eV": -4.3, "upper_mark_eV": -1.5}}, "shares_within_0.3_eV_of_the_valence_band_top_percent": {"In 5s": 45, "Cl 3p": 38, "Sn 5s": 6, "Sn 5p": 6, "La 5d": 2, "La 4f": 1, "the rest": 2}, "shares_within_0.3_eV_of_the_conduction_band_bottom_percent": {"La 4f": 55, "Sn 5p": 22, "In 5p": 7, "La 5d": 7, "Cl 3p": 3, "Sn 5s": 1, "the rest": 6}, "shares_of_the_highest_filled_state_percent": {"In 5s": 44, "Cl 3p": 40, "Sn 5s": 8, "Sn 5p": 5, "La 4f": 1, "the rest": 2}, "shares_of_the_lowest_empty_state_percent": {"Sn 5p": 41, "In 5p": 19, "La 4f": 12, "La 5d": 11, "Cl 3p": 5, "Sn 5s": 2, "the rest": 11}}, "structure": {"cell": {"a": 6.028, "b": 6.692, "c": 9.269, "alpha": 85.14, "beta": 85.26, "gamma": 90.34}, "sites": [["La", "1a", 0, 0, 0], ["In", "1b", 0, 0, 0.5], ["Sn", "2i", 0.5331, 0.5114, 0.7391], ["Cl", "2i", 0.2305, 0.8299, 0.7695], ["Cl", "2i", 0.2713, 0.8683, 0.2186], ["Cl", "2i", 0.262, 0.3544, 0.9641], ["Cl", "2i", 0.2588, 0.3738, 0.5786]], "relaxed_in": "r²SCAN+rVV10", "starting_structure": "a calculated one from the Alexandria database"}, "ground_state": {"method": "r²SCAN+rVV10", "program": "our DFT code", "energy_above_hull_meV_per_atom": 98, "magnetic_order": "none"}, "notes_on_the_results": {"notes": ["Part of La 5d lies far down, among the s bands, which pull its lower mark down to −15.0 eV, and can pull its centre too, which comes out at −4.81 eV, so neither is given as a value.", "Part of In 5p lies far down, among the s bands, which pull its lower mark down to −15.1 eV, and can pull its centre too, which comes out at −5.42 eV, so neither is given as a value.", "Part of Sn 5p lies far down, among the s bands, which pull its lower mark down to −14.9 eV, and can pull its centre too, which comes out at −4.87 eV, so neither is given as a value."]}, "run_times": {"this_property": ["Our DFT code, r²SCAN+rVV10 single point with density of states (12 atoms, 48 k-points, 486-point k-mesh for the density of states): 36 s on 16 vCPUs (Intel Xeon)."]}}